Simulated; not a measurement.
{"formula": "Mg2RhH5", "space_group": "P4/nmm", "property": "lattice thermal conductivity", "of": {"temperature_K": 600}, "method": {"name": "the phonons' Boltzmann equation by relaxation times, with three-phonon and isotope scattering, and wave-like tunnelling between branches, on forces from r²SCAN", "program": "The DFT code and phono3py 4.13, with our own scripts for the force constants", "known_error": "In our tests near 300 K, some in PBEsol, crystals that were too anharmonic for this method or had imaginary modes came out at 0.3 to 4 times the measured value."}, "notes": ["The crystal is taken as perfectly ordered, and any mixing of its elements on one kind of site, as in a solid solution, would usually lower the conductivity, and greatly if their masses differ widely.", "Hydrogen's zero-point motion is large, and its effect on the force constants is left out. An element's sites are numbered in the order in which the structure lists them."], "caution": "Some of these results are doubtful; see the notes after them.", "structure": {"origin_choice": 2, "cell": {"a": 4.571, "c": 6.825}, "sites": [["Mg", "2a", 0.75, 0.25, 0], ["Mg", "2b", 0.75, 0.25, 0.5], ["Rh", "2c", 0.25, 0.25, 0.2447], ["H", "2c", 0.25, 0.25, 0.9973], ["H", "8j", 0.0019, 0.0019, 0.7284]], "relaxed_in": "r²SCAN", "starting_structure": "a guess, made by putting other elements into another crystal's structure, and relaxing or resizing it with learned potentials"}, "values": {"conductivity_W_per_m_K": null}, "ground_state": {"method": "r²SCAN", "program": "dft", "energy_above_hull_meV_per_atom": 0, "magnetic_order": "none"}, "notes_on_the_results": {"notes": ["The conductivity isn't settled, since the fitted force constants give imaginary phonons, among them one of 28i cm⁻¹ at Γ, with 48% of its kinetic energy on Rh, 41% on H (30% on H2 and 11% on H1) and 12% on Mg (12% on Mg2), so the crystal may be unstable at 0 K in this method, though the error from the fit or the k-points can be as large in a soft mode.", "With the imaginary modes simply left out, phono3py gives 1.7 W/(m K) at 600 K, as a mean over directions, with principal values from 1.3 to 1.9. That is by relaxation times and tunnelling, and without four-phonon scattering. It may be far off, and counts as no value. In our test in DFT, five real crystals with modes of up to 110i cm⁻¹ came out at 0.3 to 1.9 times their measured conductivities.", "Its harmonic spectrum, by frozen waves, leaves it unsettled whether any mode is imaginary. The lowest came out at 19i cm⁻¹ at Γ.", "The remaining notes are on the crystal's structure and ground state.", "Learned potentials relaxed some other structures of this formula and put them higher, and DFT didn't calculate them, so one may still be lower.", "At its size, the gap in r²SCAN is typically 20 to 40% too narrow, by our tests, and can be under half the real one."]}, "run_times": {"this_property": ["Drawing of randomly displaced supercells: 2 s on 4 vCPUs (AMD EPYC).", "r²SCAN single point, 66 runs: from 6 s (48 atoms, 16 k-points) to 28 s (80 atoms, 3×3×3 k-mesh) on 16 vCPUs (Intel Xeon), summing to 14 min.", "r²SCAN single point, 6 runs (48 atoms, 12 k-points): 13 to 17 s each on 4 vCPUs (Intel Xeon), summing to 95 s.", "r²SCAN DFPT permittivity and Born charges with their ground state (16 atoms, 100 k-points, further k-points of its own for the field's response): 13 s on 16 vCPUs (Intel Xeon).", "phono3py, harmonic phonons, after a fit of force constants to given forces (16 atoms, 405 q-points): 20 s on 16 vCPUs (AMD EPYC).", "phono3py, phonon Boltzmann transport by relaxation times with three-phonon scattering, after a fit of force constants to given forces (16 atoms, 405 q-points): 55 s on 16 vCPUs (AMD EPYC).", "Together these used 4.3 vCPU-hours."]}}